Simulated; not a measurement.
{"formula": "FeCH3PO3·H2O", "space_group": "P2_1", "property": "band gap and magnetic moments under pressure", "method": {"name": "r²SCAN+rVV10, from cells of slightly less and more volume with the shape and atoms relaxed, at 0 K", "program": "dft", "known_error": "In our tests of r²SCAN on nine mostly stiff crystals without moments, the gap's dE/d ln V was on average 1.0 eV from the measured one and its dE/dP 7 meV per GPa, though a soft crystal's error per GPa can be many times that, and those tests say nothing of a magnet's slopes."}, "notes": ["Its molecules, chains or layers are only weakly bound to one another, so the modulus, and any slope per GPa, is rough.", "The remaining notes are on the crystal's structure and ground state.", "Without a U, the gap in r²SCAN+rVV10 of a compound with moments on an open d shell can be several times too narrow.", "r²SCAN+rVV10 can choose the wrong magnetic order, or give one to a crystal that really has none."], "caution": "Some of these results are doubtful; see the notes after them.", "structure": {"cell": {"a": 5.662, "b": 4.751, "c": 8.596, "beta": 90.47}, "sites": [["Fe", "2a", 0.2458, 0, 0.4737], ["H", "2a", 0.0804, 0.4263, 0.9465], ["H", "2a", 0.0866, 0.3939, 0.2861], ["H", "2a", 0.2536, 0.1203, 0.9115], ["H", "2a", 0.3571, 0.4511, 0.2976], ["H", "2a", 0.3925, 0.444, 0.9623], ["C", "2a", 0.2458, 0.3485, 0.8986], ["P", "2a", 0.2614, 0.4364, 0.697], ["O", "2a", 0.0533, 0.287, 0.6106], ["O", "2a", 0.2401, 0.3025, 0.2835], ["O", "2a", 0.2543, 0.7526, 0.6782], ["O", "2a", 0.4868, 0.2978, 0.6288]], "relaxed_in": "r²SCAN+rVV10", "starting_structure": "a calculated one from the Materials Project"}, "values": {"gap_slope_with_pressure_meV_per_GPa": -16.0, "gap_slope_with_log_volume_eV": 0.31, "least_direct_gap_slope_with_log_volume_eV": 0.4, "log_moment_slope_with_log_volume": 0.01, "hydrostatic_bulk_modulus_GPa": 19.5}, "ground_state": {"method": "r²SCAN+rVV10", "program": "dft", "energy_above_hull_meV_per_atom": 44, "band_gap_eV": 1.37, "magnetic_order": "antiferromagnetic"}, "notes_on_the_results": {"notes": ["With 2% less and more volume (steps of 0.02 in ln V), and the shape and atoms relaxed, in the same magnetic order, the pressure changes by +0.45 and −0.33 GPa, which is a bulk modulus of 19.5 GPa. Each 1% of volume changes a by 0.13%, b by 0.17% and c by 0.70%, and the angles too.", "The r²SCAN+rVV10 gap changes by −7 meV when squeezed and by +5 meV when stretched, so dE/d ln V is 0.31 eV and dE/dP is −16.0 meV per GPa.", "The least direct gap changes by −10 meV when squeezed and by +6 meV when stretched, so its dE/d ln V is 0.40 eV and its dE/dP is −20.4 meV per GPa.", "The integral of the spin density's size, which is 0.33 μB per atom, changes by −0.02% when squeezed and by +0.02% when stretched, so d ln m/d ln V is 0.01.", "A slope of under 1 eV in the volume is within the method's error, so even its sign is unsure.", "The remaining notes are on the crystal's structure and ground state.", "The crystal's relaxation began in space group Pc with 24 atoms in the primitive cell, and didn't keep that symmetry."]}, "run_times": {"this_property": ["r²SCAN+rVV10 relaxation in a fixed cell, 11 runs (48 atoms, 96 k-points, spin-polarised): from 2.5 min (2 steps) to 9.1 min (10 steps) on 16 vCPUs (AMD EPYC), summing to 67 min.", "r²SCAN+rVV10 single point, 3 runs (24 atoms, 168 k-points, spin-polarised): 30 to 39 s each on 16 vCPUs (AMD EPYC), summing to 1.7 min.", "r²SCAN+rVV10 single point with band energies, 3 runs (24 atoms, 168 k-points, spin-polarised): from 34 s (bands at 62 k-points) to 44 s (bands at 64 k-points) on 16 vCPUs (AMD EPYC), summing to 2.0 min.", "Together these used 19 vCPU-hours."]}}